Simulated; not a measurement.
{"formula": "Cu2CdGeSe2S2", "space_group": "C2", "property": "point defect", "of": {"defect": "S on Se's site"}, "method": {"name": "r²SCAN supercell at one k-point, searched from several starting structures in PBEsol, corrected for its size, and set against HSE06's band edges", "program": "VASP 6.6.1, with our DFT code for the band edges and the permittivity, and pydefect 0.10.1 for the correction", "known_error": "This sort of defect wasn't checked systematically, but donors' levels deeper than 0.1 eV were 0.4 eV from measured ones on average, and anion vacancies' 0.6 eV; formation energies were 0.5 eV off for Schottky and Frenkel pairs, nearly all in halides, and a like calculation of neutral oxygen vacancies was 0.8 eV off."}, "notes": ["Charges from +2 to −2 were calculated, in a supercell of 48 atoms whose images lie 10.4 Å apart. There, at one mean-value k-point, away from Γ, VASP relaxed 15 defect structures with PBEsol, and then, with r²SCAN, the best at each charge that the defect held. A relaxation stops, often at its first step in the second functional, once it is predicted to gain under 4 meV more in the first or 8 meV in the second, and that gain is counted. One that runs out of steps may have up to 50 meV left. The size correction (after Kumagai and Oba) uses a static permittivity of 11.2 to 11.5 by axis, from our DFT code's perturbation theory with r²SCAN. That functional gives this crystal a direct gap of only 0.44 eV, so the permittivity is a rough one, from a coarse k-mesh that avoids the points of high symmetry.", "An electron that might trap itself beside it wasn't sought. Only the nearest neighbours are listed, so longer bonds may be left out.", "The remaining notes are on the crystal's structure and ground state.", "r²SCAN puts Cu's and Ag's filled d levels too high, so such a compound's gap is typically 0.6 to 1.1 eV too narrow, and can close."], "values": {"host_band_gap_eV": 1.2, "stable_charges": [0], "transition_levels": [], "formation_energy_with_fermi_level_at_valence_band_top_eV": {"0": 0.05}, "formation_energy_with_fermi_level_in_mid_gap_eV": 0.05, "growth_for_these_energies": {"favours_the_defect": "most", "chemical_potentials_from_elements_at_0_K_eV": {"S": -0.71, "Se": -0.48}, "in_equilibrium_with": ["the phases into which the crystal would decompose, in its place", "solid Cu₅Ge₂S₇ (structure by analogy)", "solid Cu₅Ge₂Se₇ (structure by analogy)"]}}, "structure": {"cell": {"a": 12.092, "b": 5.626, "c": 5.64, "beta": 117.02}, "sites": [["Cu", "4c", 0.2505, 0, 0.2798], ["Cd", "2a", 0, 0.4955, 0], ["Ge", "2b", 0, 0.015, 0.5], ["Se", "4c", 0.1381, 0.7775, 0.8663], ["S", "4c", 0.1313, 0.2344, 0.4021]], "relaxed_in": "r²SCAN", "starting_structure": "a calculated one from the Open Quantum Materials Database"}, "ground_state": {"method": "r²SCAN", "program": "our DFT code", "energy_above_hull_meV_per_atom": 12, "magnetic_order": "none"}, "notes_on_the_results": {"notes": ["Aligned by the mean electrostatic potential, HSE06's valence-band top lies 0.59 eV below r²SCAN's, and its conduction-band bottom 0.15 eV above r²SCAN's, whose gap is 0.46 eV with the supercell's settings. Unless it is said below, a deep level stays put while those edges move, so its depth changes by that edge's shift.", "The defect is neutral at every Fermi level, with no level in the gap.", "At a charge of 0, it has 1 Ge at 2.28 Å, 2 Cu at 2.30 Å and 1 Cd at 2.57 Å, where Se had 1 Ge at 2.39 Å, 2 Cu at 2.44 Å and 1 Cd at 2.65 Å.", "These energies put the crystal 12 meV per atom above its competing phases of other formulas, which is within the functional's error, so it is taken as level with them, which narrows the chemical potentials' range or fixes them."]}, "run_times": {"this_property": ["Our DFT code, r²SCAN single point (8 atoms, 60 k-points): 11 s on 4 vCPUs (Intel Xeon 6975P-C).", "Our DFT code, HSE06 single point with band energies (8 atoms, 5×5×5 k-mesh, bands at 2 k-points): 2.0 min on 16 vCPUs (AMD EPYC).", "Our DFT code, r²SCAN single point with band energies (8 atoms, 5×5×5 k-mesh, bands at 4 k-points): 14 s on 4 vCPUs (AMD EPYC).", "Our DFT code, r²SCAN DFPT permittivity and Born charges with their ground state (8 atoms, 48 k-points): 1.8 min on 16 vCPUs (AMD EPYC).", "Our DFT code, r²SCAN DFPT Γ-point phonons with their ground state (8 atoms, 48 k-points): 12 min on 16 vCPUs (AMD EPYC).", "pydefect, finite-size charge corrections, 12 runs: 2 to 3 s each on 4 vCPUs (Intel Xeon), summing to 27 s.", "Its runs, timed or not, include those on the perfect crystal, and any on an element, but not those behind its hull of competing phases."]}}